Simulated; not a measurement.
{"formula": "Sc8BiSb5", "space_group": "I-4", "property": "electric field gradients and quadrupole couplings", "method": {"name": "r²SCAN", "program": "dft", "known_error": "In our tests on 74 crystals, none a known magnet or with a U, 83 quadrupole couplings lay typically 10% from the measured ones, but small ones can be far off, and in four salts with nearly degenerate d orbitals Fe's Mössbauer splittings were mostly 1.6 to 3 times too large."}, "notes": ["The gradients are for atoms at rest. Vzz is the tensor's principal value of largest size. A coupling is the size of eQVzz/h, for the isotope's tabulated quadrupole moment Q (Stone, IAEA, INDC(NDS)-0833, 2021, and for Bi arXiv:2503.19488). A site's number counts its element's sites in the structure's order. The gradients are calculated with harder PAW data than usual, which can change the gradients at elements other than Bi by about a tenth.", "Spin–orbit coupling is left out, which can move the gradients at and beside Bi and Sb. In our tests it moved some heavy elements' by next to nothing, and Bi's in Bi₂Se₃ by over half.", "The gradients are those of the magnetic state, whose order, uneven filling of the orbitals or slight distortion can give a site a gradient or an asymmetry that the structure's symmetry forbids. Where it makes a site's atoms differ, the largest is given. An NQR line leaves out the hyperfine field of that order, which would split it.", "The remaining notes are on the crystal's structure and ground state.", "r²SCAN can give a metal moments that are too large, or that the real one lacks, and can choose the wrong order."], "structure": {"cell": {"a": 8.75, "c": 8.746}, "sites": [["Sc", "8g", 0.0788, 0.1738, 0.3013], ["Sc", "8g", 0.0783, 0.3313, 0.9527], ["Bi", "2a", 0, 0, 0], ["Sb", "2c", 0, 0.5, 0.25], ["Sb", "8g", 0.1259, 0.2496, 0.6267]], "relaxed_in": "r²SCAN", "starting_structure": "a calculated one from the Alexandria database"}, "values": {"sites": {"Sc1": {"Vzz_1e21_V_per_m2": 0.64, "asymmetry": 0.17, "isotope": "45Sc", "quadrupole_coupling_size_MHz": 3.42, "highest_NQR_line_MHz": 0.731}, "Sc2": {"Vzz_1e21_V_per_m2": 0.68, "asymmetry": 0.51, "isotope": "45Sc", "quadrupole_coupling_size_MHz": 3.62, "highest_NQR_line_MHz": 0.755}, "Bi": {"Vzz_1e21_V_per_m2": 11.6, "asymmetry": 0.0, "Vzz_axis": "along c", "isotope": "209Bi", "quadrupole_coupling_size_MHz": 118, "highest_NQR_line_MHz": 19.7}, "Sb1": {"Vzz_1e21_V_per_m2": 4.58, "asymmetry": 0.0, "isotope": "121Sb", "quadrupole_coupling_size_MHz": 60.2, "highest_NQR_line_MHz": 18.1}, "Sb2": {"Vzz_1e21_V_per_m2": 4.66, "asymmetry": 0.24, "isotope": "121Sb", "quadrupole_coupling_size_MHz": 61.2, "highest_NQR_line_MHz": 18.2}}}, "ground_state": {"method": "r²SCAN", "program": "dft", "energy_above_hull_meV_per_atom": 25, "magnetic_order": "ferromagnetic"}, "notes_on_the_results": {"notes": ["By Löwdin's projections, Bi's p orbital along the axis of Vzz holds 1.33 electrons, and the two across it 1.36 each on average. These counts move charge from anions to cations, so they compare only between sites with like neighbours, and to about 0.03 electron. In our tests an imbalance of under 0.2 electron followed the gradient poorly.", "At Sc1, Sc2, Sb1 and Sb2, a coarser mesh of k-points may change the gradient by up to a quarter, or by 0.04 × 10²¹ V/m² where it is small."]}, "run_times": {"this_property": ["r²SCAN single point with electric field gradients, 2 runs (14 atoms, spin-polarised, 800 eV cutoff): 2.0 min (256 k-points) and 4.4 min (576 k-points) on 16 vCPUs (AMD EPYC).", "r²SCAN single point (14 atoms, 256 k-points, spin-polarised): 70 s on 16 vCPUs (AMD EPYC).", "Together these used 2.0 vCPU-hours."]}}